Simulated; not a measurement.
{"material": "amorphous P₀.₇Ga₀.₃O₂.₂ on GaN", "family": "amorphous insulators on GaN and silicon carbide", "design": {"channel": "GaN", "host": "P", "guest": "Ga", "share": 0.3, "nitrogen": 0}, "what": "one periodic stack of amorphous P₀.₇Ga₀.₃O₂.₂ and GaN(0001), with two interfaces", "formula": "Ga131H18N120O88P25", "method": "Quenched from the melt with the learned potential PET-MAD, and partly relaxed in r²SCAN with the channel's inner planes held. The barriers use this stack's line-up, HSE06 edges for the channel, and dielectric-dependent PBE0 edges for the vibrating glass. The channel is two mirrored halves, whose backs are capped with hydrogen and face each other across a gap.", "check_against_measurements": {"summary": "Barriers for holes were compared with 18 photoemission values from three groups, mostly of simple oxides on GaN. A change of insulator within one group's values was 0.63 eV off, against 1.03 eV for predicting no change, but among the metal oxides alone it was hardly better than predicting no change. Barriers for electrons failed the same check (1.6 eV off, no better than no change), and oxynitrides, the interface's own dipole and the other properties are unchecked.", "properties": {"barrier for holes": {"bar": "missed, with an error in a change of 0.63 eV, where 0.5 was allowed and predicting no change gives 1.03", "least_change_taken_as_resolved": "0.65 eV"}}, "failed": {"barrier for electrons": "an error in a change of 1.63 eV, against a bar of 0.50 and 1.60 for predicting no change"}}, "known_limit": "Against 12 measured cases on GaN and SiC, ten of this method's conduction edges were within about 0.8 eV, as often high as low. MgO's was about 3 eV too low, and that of an oxide of Al and Ti 1.5 eV too high. So a change in the barrier for electrons between insulators was no better than predicting none.", "caveats": ["By our own rule, a cell is partly crystallised if its cations' strongest Bragg peak is over half a perfect crystal's. Glassy ones have 0.15 to 0.4 of it, and some lie between.", "The hybrid's gaps of these glasses can miss those of real films by about 2 eV either way. Silica's is 9.9 eV against a measured 8.9 (Afanas'ev and Stesmans, 2000), and MgO's barriers on GaN are 2.3 eV for holes and 0.1 for electrons, against a measured 1.2 and 2.8 (Supardan and colleagues, 2019)."], "quench_ps": 13.8, "partly_crystallised": false, "strongest_bragg_peak_of_the_cations": 0.194, "barriers_ev": {"electrons": 3.235, "holes": 2.074}, "r2scan_gap_at_one_k_point_ev": 1.548, "largest_force_left_ev_angstrom": 0.137, "structure_from_learned_potential": {"lattice_angstrom": [[9.567, 5.524, 0.0], [-9.567, 5.524, 0.0], [0.0, 0.0, 49.526]], "sites_fractional": [["Ga", 0.9957, 0.4931, 0.5657], ["Ga", 0.1634, 0.8264, 0.5642], ["Ga", 0.0015, 0.993, 0.5687], ["Ga", 0.1653, 0.3303, 0.5654], ["Ga", 0.3316, 0.6661, 0.5649], ["Ga", 0.3354, 0.1643, 0.5661], ["Ga", 0.4927, 0.4951, 0.5665], ["Ga", 0.6647, 0.8319, 0.5699], ["Ga", 0.4943, 0.9969, 0.5653], ["Ga", 0.6564, 0.3229, 0.5685], ["Ga", 0.8286, 0.6566, 0.5645], ["Ga", 0.8313, 0.1633, 0.5647], ["N", 0.1614, 0.6594, 0.5531], ["N", 0.3274, 0.9939, 0.5524], ["N", 0.1662, 0.1632, 0.5538], ["N", 0.3301, 0.499, 0.5531], ["N", 0.5006, 0.8318, 0.5527], ["N", 0.5014, 0.3365, 0.5527], ["N", 0.6618, 0.6641, 0.5554], ["N", 0.8339, 0.9959, 0.5553], ["N", 0.6618, 0.162, 0.5534], ["N", 0.8275, 0.4905, 0.5532], ["N", 0.9951, 0.827, 0.5534], ["N", 1.0, 0.3291, 0.5525], ["Ga", 0.1659, 0.6654, 0.5137], ["Ga", 0.3331, 0.9997, 0.5136], ["Ga", 0.1666, 0.1658, 0.5144], ["Ga", 0.3332, 0.4999, 0.5139], ["Ga", 0.501, 0.8335, 0.5141], ["Ga", 0.5011, 0.3342, 0.514], ["Ga", 0.6652, 0.6668, 0.5149], ["Ga", 0.8332, 0.9986, 0.515], ["Ga", 0.6657, 0.1667, 0.5142], ["Ga", 0.8321, 0.498, 0.5142], ["Ga", 0.9994, 0.8333, 0.514], ["Ga", 0.0004, 0.333, 0.5136], ["N", 0.0, 0.5, 0.5012], ["N", 0.1667, 0.8333, 0.5012], ["N", 0.0, 0.0, 0.5012], ["N", 0.1667, 0.3333, 0.5012], ["N", 0.3333, 0.6667, 0.5012], ["N", 0.3333, 0.1667, 0.5012], ["N", 0.5, 0.5, 0.5012], ["N", 0.6667, 0.8333, 0.5012], ["N", 0.5, 0.0, 0.5012], ["N", 0.6667, 0.3333, 0.5012], ["N", 0.8333, 0.6667, 0.5012], ["N", 0.8333, 0.1667, 0.5012], ["Ga", 0.0, 0.5, 0.4616], ["Ga", 0.1667, 0.8333, 0.4616], ["Ga", 0.0, 0.0, 0.4616], ["Ga", 0.1667, 0.3333, 0.4616], ["Ga", 0.3333, 0.6667, 0.4616], ["Ga", 0.3333, 0.1667, 0.4616], ["Ga", 0.5, 0.5, 0.4616], ["Ga", 0.6667, 0.8333, 0.4616], ["Ga", 0.5, 0.0, 0.4616], ["Ga", 0.6667, 0.3333, 0.4616], ["Ga", 0.8333, 0.6667, 0.4616], ["Ga", 0.8333, 0.1667, 0.4616], ["N", 0.1667, 0.6667, 0.4487], ["N", 0.3333, 1.0, 0.4487], ["N", 0.1667, 0.1667, 0.4487], ["N", 0.3333, 0.5, 0.4487], ["N", 0.5, 0.8333, 0.4487], ["N", 0.5, 0.3333, 0.4487], ["N", 0.6667, 0.6667, 0.4487], ["N", 0.8333, 1.0, 0.4487], ["N", 0.6667, 0.1667, 0.4487], ["N", 0.8333, 0.5, 0.4487], ["N", 0.0, 0.8333, 0.4487], ["N", 1.0, 0.3333, 0.4487], ["Ga", 0.1667, 0.6667, 0.4092], ["Ga", 0.3333, 1.0, 0.4092], ["Ga", 0.1667, 0.1667, 0.4092], ["Ga", 0.3333, 0.5, 0.4092], ["Ga", 0.5, 0.8333, 0.4092], ["Ga", 0.5, 0.3333, 0.4092], ["Ga", 0.6667, 0.6667, 0.4092], ["Ga", 0.8333, 1.0, 0.4092], ["Ga", 0.6667, 0.1667, 0.4092], ["Ga", 0.8333, 0.5, 0.4092], ["Ga", 0.0, 0.8333, 0.4092], ["Ga", 1.0, 0.3333, 0.4092], ["N", 0.0, 0.5, 0.3963], ["N", 0.1667, 0.8333, 0.3963], ["N", 0.0, 0.0, 0.3963], ["N", 0.1667, 0.3333, 0.3963], ["N", 0.3333, 0.6667, 0.3963], ["N", 0.3333, 0.1667, 0.3963], ["N", 0.5, 0.5, 0.3963], ["N", 0.6667, 0.8333, 0.3963], ["N", 0.5, 0.0, 0.3963], ["N", 0.6667, 0.3333, 0.3963], ["N", 0.8333, 0.6667, 0.3963], ["N", 0.8333, 0.1667, 0.3963], ["Ga", 0.0, 0.5, 0.3568], ["Ga", 0.1667, 0.8333, 0.3568], ["Ga", 0.0, 0.0, 0.3568], ["Ga", 0.1667, 0.3333, 0.3568], ["Ga", 0.3333, 0.6667, 0.3568], ["Ga", 0.3333, 0.1667, 0.3568], ["Ga", 0.5, 0.5, 0.3568], ["Ga", 0.6667, 0.8333, 0.3568], ["Ga", 0.5, 0.0, 0.3568], ["Ga", 0.6667, 0.3333, 0.3568], ["Ga", 0.8333, 0.6667, 0.3568], ["Ga", 0.8333, 0.1667, 0.3568], ["N", 0.1667, 0.6667, 0.3438], ["N", 0.3333, 1.0, 0.3438], ["N", 0.1667, 0.1667, 0.3438], ["N", 0.3333, 0.5, 0.3438], ["N", 0.5, 0.8333, 0.3438], ["N", 0.5, 0.3333, 0.3438], ["N", 0.6667, 0.6667, 0.3438], ["N", 0.8333, 1.0, 0.3438], ["N", 0.6667, 0.1667, 0.3438], ["N", 0.8333, 0.5, 0.3438], ["N", 0.0, 0.8333, 0.3438], ["N", 1.0, 0.3333, 0.3438], ["H", 0.3333, 1.0, 0.3232], ["H", 0.1667, 0.1667, 0.3232], ["H", 0.3333, 0.5, 0.3232], ["H", 0.5, 0.8333, 0.3232], ["H", 0.6667, 0.6667, 0.3232], ["H", 0.6667, 0.1667, 0.3232], ["H", 0.8333, 0.5, 0.3232], ["H", 0.0, 0.8333, 0.3232], ["H", 1.0, 0.3333, 0.3232], ["Ga", 0.0014, 0.5047, 0.001], ["Ga", 0.1729, 0.8355, 0.9974], ["Ga", 0.0007, 0.0012, 0.0012], ["Ga", 0.1734, 0.3418, 0.9996], ["Ga", 0.3381, 0.6736, 0.9998], ["Ga", 0.3341, 0.1697, 0.9994], ["Ga", 0.5013, 0.5008, 0.0009], ["Ga", 0.6699, 0.8385, 0.0015], ["Ga", 0.5068, 0.0068, 0.0015], ["Ga", 0.6761, 0.342, 0.9987], ["Ga", 0.8372, 0.669, 0.0008], ["Ga", 0.8369, 0.1706, 0.0024], ["N", 0.169, 0.6691, 0.0129], ["N", 0.3359, 0.0043, 0.0122], ["N", 0.1688, 0.1714, 0.0121], ["N", 0.3365, 0.5035, 0.0144], ["N", 0.5039, 0.8387, 0.0134], ["N", 0.5039, 0.333, 0.0117], ["N", 0.6685, 0.6693, 0.0123], ["N", 0.8361, 0.0032, 0.015], ["N", 0.6714, 0.1747, 0.013], ["N", 0.8356, 0.5033, 0.0146], ["N", 0.0037, 0.8356, 0.0129], ["N", 0.0052, 0.3385, 0.0124], ["Ga", 0.1672, 0.6674, 0.0521], ["Ga", 0.3327, 1.0, 0.0519], ["Ga", 0.1671, 0.1678, 0.0521], ["Ga", 0.3335, 0.5004, 0.0528], ["Ga", 0.5001, 0.8334, 0.0526], ["Ga", 0.5009, 0.3329, 0.0518], ["Ga", 0.667, 0.6669, 0.0523], ["Ga", 0.8338, 0.0001, 0.0534], ["Ga", 0.6672, 0.1683, 0.0525], ["Ga", 0.8333, 0.5, 0.053], ["Ga", 0.0008, 0.8333, 0.0522], ["Ga", 0.0016, 0.3347, 0.0523], ["N", 0.0, 0.5, 0.0654], ["N", 0.1667, 0.8333, 0.0654], ["N", 0.0, 0.0, 0.0654], ["N", 0.1667, 0.3333, 0.0654], ["N", 0.3333, 0.6667, 0.0654], ["N", 0.3333, 0.1667, 0.0654], ["N", 0.5, 0.5, 0.0654], ["N", 0.6667, 0.8333, 0.0654], ["N", 0.5, 0.0, 0.0654], ["N", 0.6667, 0.3333, 0.0654], ["N", 0.8333, 0.6667, 0.0654], ["N", 0.8333, 0.1667, 0.0654], ["Ga", 0.0, 0.5, 0.1049], ["Ga", 0.1667, 0.8333, 0.1049], ["Ga", 0.0, 0.0, 0.1049], ["Ga", 0.1667, 0.3333, 0.1049], ["Ga", 0.3333, 0.6667, 0.1049], ["Ga", 0.3333, 0.1667, 0.1049], ["Ga", 0.5, 0.5, 0.1049], ["Ga", 0.6667, 0.8333, 0.1049], ["Ga", 0.5, 0.0, 0.1049], ["Ga", 0.6667, 0.3333, 0.1049], ["Ga", 0.8333, 0.6667, 0.1049], ["Ga", 0.8333, 0.1667, 0.1049], ["N", 0.1667, 0.6667, 0.1178], ["N", 0.3333, 1.0, 0.1178], ["N", 0.1667, 0.1667, 0.1178], ["N", 0.3333, 0.5, 0.1178], ["N", 0.5, 0.8333, 0.1178], ["N", 0.5, 0.3333, 0.1178], ["N", 0.6667, 0.6667, 0.1178], ["N", 0.8333, 1.0, 0.1178], ["N", 0.6667, 0.1667, 0.1178], ["N", 0.8333, 0.5, 0.1178], ["N", 0.0, 0.8333, 0.1178], ["N", 1.0, 0.3333, 0.1178], ["Ga", 0.1667, 0.6667, 0.1573], ["Ga", 0.3333, 1.0, 0.1573], ["Ga", 0.1667, 0.1667, 0.1573], ["Ga", 0.3333, 0.5, 0.1573], ["Ga", 0.5, 0.8333, 0.1573], ["Ga", 0.5, 0.3333, 0.1573], ["Ga", 0.6667, 0.6667, 0.1573], ["Ga", 0.8333, 1.0, 0.1573], ["Ga", 0.6667, 0.1667, 0.1573], ["Ga", 0.8333, 0.5, 0.1573], ["Ga", 0.0, 0.8333, 0.1573], ["Ga", 1.0, 0.3333, 0.1573], ["N", 0.0, 0.5, 0.1702], ["N", 0.1667, 0.8333, 0.1702], ["N", 0.0, 0.0, 0.1702], ["N", 0.1667, 0.3333, 0.1702], ["N", 0.3333, 0.6667, 0.1702], ["N", 0.3333, 0.1667, 0.1702], ["N", 0.5, 0.5, 0.1702], ["N", 0.6667, 0.8333, 0.1702], ["N", 0.5, 0.0, 0.1702], ["N", 0.6667, 0.3333, 0.1702], ["N", 0.8333, 0.6667, 0.1702], ["N", 0.8333, 0.1667, 0.1702], ["Ga", 0.0, 0.5, 0.2098], ["Ga", 0.1667, 0.8333, 0.2098], ["Ga", 0.0, 0.0, 0.2098], ["Ga", 0.1667, 0.3333, 0.2098], ["Ga", 0.3333, 0.6667, 0.2098], ["Ga", 0.3333, 0.1667, 0.2098], ["Ga", 0.5, 0.5, 0.2098], ["Ga", 0.6667, 0.8333, 0.2098], ["Ga", 0.5, 0.0, 0.2098], ["Ga", 0.6667, 0.3333, 0.2098], ["Ga", 0.8333, 0.6667, 0.2098], ["Ga", 0.8333, 0.1667, 0.2098], ["N", 0.1667, 0.6667, 0.2227], ["N", 0.3333, 1.0, 0.2227], ["N", 0.1667, 0.1667, 0.2227], ["N", 0.3333, 0.5, 0.2227], ["N", 0.5, 0.8333, 0.2227], ["N", 0.5, 0.3333, 0.2227], ["N", 0.6667, 0.6667, 0.2227], ["N", 0.8333, 1.0, 0.2227], ["N", 0.6667, 0.1667, 0.2227], ["N", 0.8333, 0.5, 0.2227], ["N", 0.0, 0.8333, 0.2227], ["N", 1.0, 0.3333, 0.2227], ["H", 0.3333, 1.0, 0.2433], ["H", 0.1667, 0.1667, 0.2433], ["H", 0.3333, 0.5, 0.2433], ["H", 0.5, 0.8333, 0.2433], ["H", 0.6667, 0.6667, 0.2433], ["H", 0.6667, 0.1667, 0.2433], ["H", 0.8333, 0.5, 0.2433], ["H", 0.0, 0.8333, 0.2433], ["H", 1.0, 0.3333, 0.2433], ["O", 0.981, 0.4553, 0.6026], ["O", 0.2226, 0.7956, 0.7058], ["O", 0.0787, 0.5519, 0.7289], ["P", 0.3177, 0.3913, 0.6206], ["O", 0.3331, 0.98, 0.9327], ["O", 0.3743, 0.5304, 0.9231], ["O", 0.288, 0.6204, 0.6966], ["P", 0.8362, 0.0191, 0.9557], ["O", 0.1513, 0.8117, 0.602], ["P", 0.8495, 0.323, 0.6127], ["O", 0.3186, 0.0756, 0.7613], ["O", 0.1239, 0.893, 0.9637], ["P", 0.7933, 0.9143, 0.9008], ["Ga", 0.9484, 0.5853, 0.8876], ["O", 0.2122, 0.3894, 0.9623], ["O", 0.2065, 0.0669, 0.6962], ["O", 0.2951, 0.4738, 0.8003], ["P", 0.8543, 0.5215, 0.9524], ["O", 0.7713, 0.304, 0.7001], ["P", 0.8285, 0.7004, 0.7119], ["O", 0.5411, 0.1655, 0.6545], ["O", 0.0846, 0.8984, 0.7446], ["O", 0.4886, 0.2651, 0.7288], ["Ga", 0.3532, 0.4289, 0.6752], ["O", 0.1781, 0.527, 0.839], ["P", 0.1575, 0.6364, 0.7035], ["O", 0.8376, 0.151, 0.9652], ["O", 0.7058, 0.8835, 0.9647], ["O", 0.4754, 0.9607, 0.6023], ["O", 0.7756, 0.4438, 0.8716], ["O", 0.1042, 0.1999, 0.783], ["P", 0.8392, 0.4847, 0.8428], ["O", 0.3, 0.1503, 0.9609], ["Ga", 0.2816, 0.2974, 0.7995], ["O", 0.9199, 0.3814, 0.8406], ["O", 0.8385, 0.6438, 0.964], ["O", 0.8803, 0.979, 0.7742], ["O", 0.5936, 0.8172, 0.6058], ["O", 0.731, 0.6927, 0.6423], ["O", 0.2472, 0.9877, 0.6401], ["O", 0.9561, 0.794, 0.6946], ["O", 0.4017, 0.6724, 0.7444], ["O", 0.8317, 0.5771, 0.7241], ["O", 0.2993, 0.8054, 0.9689], ["O", 0.1189, 0.0219, 0.601], ["P", 0.5125, 0.6854, 0.8517], ["P", 0.4186, 0.6463, 0.7164], ["Ga", 0.0919, 0.1432, 0.8482], ["O", 0.3329, 0.6924, 0.6022], ["O", 0.4542, 0.7292, 0.8753], ["O", 0.6649, 0.7839, 0.9112], ["P", 0.058, 0.9181, 0.896], ["O", 0.7038, 0.6439, 0.6906], ["Ga", 0.9051, 0.4695, 0.7102], ["O", 0.318, 0.2707, 0.6374], ["O", 0.2603, 0.2292, 0.8326], ["O", 0.8078, 0.9844, 0.8753], ["O", 0.7553, 0.4545, 0.8185], ["O", 0.0936, 0.0126, 0.872], ["O", 0.4407, 0.1847, 0.596], ["O", 0.768, 0.4983, 0.6601], ["P", 0.0077, 0.051, 0.7926], ["P", 0.1595, 0.1642, 0.7088], ["O", 0.8297, 0.6312, 0.6027], ["O", 0.988, 0.5282, 0.9644], ["P", 0.1799, 0.9332, 0.7699], ["O", 0.6936, 0.9954, 0.6756], ["O", 0.409, 0.3226, 0.7736], ["O", 0.0765, 0.7929, 0.8956], ["O", 0.5288, 0.0206, 0.9636], ["Ga", 0.7218, 0.3091, 0.6661], ["O", 0.7248, 0.3819, 0.962], ["P", 0.0473, 0.4135, 0.8579], ["O", 0.4432, 0.8424, 0.9255], ["P", 0.3806, 0.2297, 0.749], ["O", 0.7133, 0.9918, 0.7276], ["O", 0.9687, 0.6305, 0.8492], ["O", 0.3085, 0.4828, 0.6434], ["O", 0.0572, 0.4912, 0.8838], ["O", 0.1879, 0.3337, 0.6028], ["O", 0.4443, 0.8327, 0.6441], ["Ga", 0.4033, 0.1644, 0.6309], ["O", 0.3987, 0.5156, 0.8486], ["O", 0.0972, 0.9736, 0.7915], ["O", 0.0655, 0.2878, 0.8619], ["O", 0.9044, 0.8625, 0.9056], ["O", 0.6575, 0.7246, 0.8488], ["P", 0.3145, 0.5475, 0.8264], ["O", 0.4294, 0.7078, 0.8257], ["P", 0.8449, 0.7535, 0.619], ["P", 0.2226, 0.0124, 0.946], ["O", 0.4532, 0.4712, 0.604], ["O", 0.87, 0.5373, 0.9222], ["O", 0.4996, 0.9725, 0.7013], ["O", 0.149, 0.0255, 0.9201], ["O", 0.842, 0.1887, 0.6016], ["O", 0.7178, 0.3294, 0.6042], ["O", 0.7917, 0.7791, 0.7321], ["O", 0.2419, 0.2244, 0.7359], ["P", 0.1339, 0.917, 0.6188], ["O", 0.8365, 0.0297, 0.9243], ["O", 0.2146, 0.8329, 0.7806], ["O", 0.9888, 0.8267, 0.6352], ["O", 0.5501, 0.7739, 0.7015], ["O", 0.529, 0.4628, 0.6613], ["O", 0.4015, 0.6455, 0.9666], ["P", 0.6808, 0.5667, 0.6632], ["O", 0.1919, 0.2819, 0.6893], ["O", 0.9607, 0.0403, 0.8217], ["O", 0.4299, 0.5202, 0.7073], ["O", 0.9698, 0.0197, 0.9644], ["O", 0.4688, 0.4635, 0.9639], ["O", 0.0453, 0.5717, 0.6817], ["Ga", 0.1317, 0.8905, 0.7095], ["P", 0.3608, 0.5028, 0.9537], ["P", 0.6199, 0.9406, 0.703], ["O", 0.8385, 0.8612, 0.6018], ["Ga", 0.4766, 0.7109, 0.9111], ["O", 0.0045, 0.0877, 0.716], ["P", 0.4045, 0.9051, 0.9484], ["Ga", 0.8595, 0.9667, 0.7379], ["O", 0.852, 0.3118, 0.6434], ["P", 0.4618, 0.8234, 0.6133], ["Ga", 0.5276, 0.9962, 0.6629]]}, "structure_after_r2scan": {"lattice_angstrom": [[9.567, 5.524, 0.0], [-9.567, 5.524, 0.0], [0.0, 0.0, 49.526]], "sites_fractional": [["Ga", 0.9964, 0.4935, 0.5656], ["Ga", 0.1641, 0.8269, 0.5643], ["Ga", 0.002, 0.9926, 0.5689], ["Ga", 0.1665, 0.3306, 0.5658], ["Ga", 0.3323, 0.6663, 0.5649], ["Ga", 0.3364, 0.1644, 0.566], ["Ga", 0.4933, 0.4956, 0.5665], ["Ga", 0.6651, 0.8327, 0.5692], ["Ga", 0.4953, 0.9974, 0.5652], ["Ga", 0.6549, 0.3214, 0.5692], ["Ga", 0.8295, 0.657, 0.5645], ["Ga", 0.8324, 0.1639, 0.5648], ["N", 0.1624, 0.66, 0.5532], ["N", 0.3283, 0.994, 0.5524], ["N", 0.1666, 0.1633, 0.554], ["N", 0.3307, 0.4993, 0.5532], ["N", 0.5008, 0.832, 0.5525], ["N", 0.5019, 0.3376, 0.5526], ["N", 0.6627, 0.6646, 0.5554], ["N", 0.8347, 0.9964, 0.5551], ["N", 0.663, 0.1625, 0.5535], ["N", 0.8276, 0.4904, 0.5535], ["N", 0.9961, 0.8274, 0.5534], ["N", 0.0014, 0.3296, 0.5526], ["Ga", 0.166, 0.6655, 0.5138], ["Ga", 0.3332, 0.9997, 0.5136], ["Ga", 0.1667, 0.166, 0.5145], ["Ga", 0.3331, 0.4998, 0.5139], ["Ga", 0.5008, 0.8336, 0.5139], ["Ga", 0.5014, 0.3345, 0.514], ["Ga", 0.6653, 0.6667, 0.5149], ["Ga", 0.8335, 0.9989, 0.515], ["Ga", 0.6659, 0.1669, 0.5142], ["Ga", 0.832, 0.4978, 0.5143], ["Ga", 0.9995, 0.8335, 0.514], ["Ga", 0.0008, 0.3331, 0.5137], ["N", 0.0, 0.5, 0.5012], ["N", 0.1667, 0.8333, 0.5012], ["N", 0.0, 0.0, 0.5012], ["N", 0.1667, 0.3333, 0.5012], ["N", 0.3333, 0.6667, 0.5012], ["N", 0.3333, 0.1667, 0.5012], ["N", 0.5, 0.5, 0.5012], ["N", 0.6667, 0.8333, 0.5012], ["N", 0.5, 0.0, 0.5012], ["N", 0.6667, 0.3333, 0.5012], ["N", 0.8333, 0.6667, 0.5012], ["N", 0.8333, 0.1667, 0.5012], ["Ga", 0.0, 0.5, 0.4616], ["Ga", 0.1667, 0.8333, 0.4616], ["Ga", 0.0, 0.0, 0.4616], ["Ga", 0.1667, 0.3333, 0.4616], ["Ga", 0.3333, 0.6667, 0.4616], ["Ga", 0.3333, 0.1667, 0.4616], ["Ga", 0.5, 0.5, 0.4616], ["Ga", 0.6667, 0.8333, 0.4616], ["Ga", 0.5, 0.0, 0.4616], ["Ga", 0.6667, 0.3333, 0.4616], ["Ga", 0.8333, 0.6667, 0.4616], ["Ga", 0.8333, 0.1667, 0.4616], ["N", 0.1667, 0.6667, 0.4487], ["N", 0.3333, 1.0, 0.4487], ["N", 0.1667, 0.1667, 0.4487], ["N", 0.3333, 0.5, 0.4487], ["N", 0.5, 0.8333, 0.4487], ["N", 0.5, 0.3333, 0.4487], ["N", 0.6667, 0.6667, 0.4487], ["N", 0.8333, 1.0, 0.4487], ["N", 0.6667, 0.1667, 0.4487], ["N", 0.8333, 0.5, 0.4487], ["N", 0.0, 0.8333, 0.4487], ["N", 1.0, 0.3333, 0.4487], ["Ga", 0.1667, 0.6667, 0.4092], ["Ga", 0.3333, 1.0, 0.4092], ["Ga", 0.1667, 0.1667, 0.4092], ["Ga", 0.3333, 0.5, 0.4092], ["Ga", 0.5, 0.8333, 0.4092], ["Ga", 0.5, 0.3333, 0.4092], ["Ga", 0.6667, 0.6667, 0.4092], ["Ga", 0.8333, 1.0, 0.4092], ["Ga", 0.6667, 0.1667, 0.4092], ["Ga", 0.8333, 0.5, 0.4092], ["Ga", 0.0, 0.8333, 0.4092], ["Ga", 1.0, 0.3333, 0.4092], ["N", 0.0, 0.5, 0.3963], ["N", 0.1667, 0.8333, 0.3963], ["N", 0.0, 0.0, 0.3963], ["N", 0.1667, 0.3333, 0.3963], ["N", 0.3333, 0.6667, 0.3963], ["N", 0.3333, 0.1667, 0.3963], ["N", 0.5, 0.5, 0.3963], ["N", 0.6667, 0.8333, 0.3963], ["N", 0.5, 0.0, 0.3963], ["N", 0.6667, 0.3333, 0.3963], ["N", 0.8333, 0.6667, 0.3963], ["N", 0.8333, 0.1667, 0.3963], ["Ga", 0.0, 0.5, 0.3568], ["Ga", 0.1667, 0.8333, 0.3568], ["Ga", 0.0, 0.0, 0.3568], ["Ga", 0.1667, 0.3333, 0.3568], ["Ga", 0.3333, 0.6667, 0.3568], ["Ga", 0.3333, 0.1667, 0.3568], ["Ga", 0.5, 0.5, 0.3568], ["Ga", 0.6667, 0.8333, 0.3568], ["Ga", 0.5, 0.0, 0.3568], ["Ga", 0.6667, 0.3333, 0.3568], ["Ga", 0.8333, 0.6667, 0.3568], ["Ga", 0.8333, 0.1667, 0.3568], ["N", 0.1667, 0.6667, 0.3438], ["N", 0.3333, 1.0, 0.3438], ["N", 0.1667, 0.1667, 0.3438], ["N", 0.3333, 0.5, 0.3438], ["N", 0.5, 0.8333, 0.3438], ["N", 0.5, 0.3333, 0.3438], ["N", 0.6667, 0.6667, 0.3438], ["N", 0.8333, 1.0, 0.3438], ["N", 0.6667, 0.1667, 0.3438], ["N", 0.8333, 0.5, 0.3438], ["N", 0.0, 0.8333, 0.3438], ["N", 1.0, 0.3333, 0.3438], ["H", 0.3333, 1.0, 0.3232], ["H", 0.1667, 0.1667, 0.3232], ["H", 0.3333, 0.5, 0.3232], ["H", 0.5, 0.8333, 0.3232], ["H", 0.6667, 0.6667, 0.3232], ["H", 0.6667, 0.1667, 0.3232], ["H", 0.8333, 0.5, 0.3232], ["H", 0.0, 0.8333, 0.3232], ["H", 1.0, 0.3333, 0.3232], ["Ga", 0.0001, 0.5056, 0.0007], ["Ga", 0.1729, 0.8365, 0.9977], ["Ga", 0.0003, 0.0018, 0.0007], ["Ga", 0.1743, 0.3438, 0.9989], ["Ga", 0.3383, 0.6754, 0.9995], ["Ga", 0.3339, 0.1699, 0.9994], ["Ga", 0.5011, 0.5013, 0.0007], ["Ga", 0.6688, 0.838, 0.0012], ["Ga", 0.5064, 0.0078, 0.0019], ["Ga", 0.6745, 0.3419, 0.9995], ["Ga", 0.8363, 0.6697, 0.0016], ["Ga", 0.8365, 0.1709, 0.002], ["N", 0.1685, 0.6695, 0.0127], ["N", 0.3356, 0.0049, 0.0124], ["N", 0.1683, 0.1722, 0.0116], ["N", 0.3364, 0.5044, 0.0143], ["N", 0.5042, 0.8396, 0.0134], ["N", 0.5026, 0.3335, 0.012], ["N", 0.6674, 0.6698, 0.0125], ["N", 0.8357, 0.0034, 0.0147], ["N", 0.672, 0.1753, 0.0132], ["N", 0.8352, 0.5038, 0.015], ["N", 0.0038, 0.8371, 0.0129], ["N", 0.0052, 0.3392, 0.0119], ["Ga", 0.1671, 0.6674, 0.052], ["Ga", 0.3326, 0.0001, 0.0521], ["Ga", 0.1669, 0.1679, 0.0518], ["Ga", 0.3334, 0.5005, 0.0526], ["Ga", 0.5001, 0.8334, 0.0526], ["Ga", 0.5005, 0.333, 0.052], ["Ga", 0.6666, 0.6669, 0.0524], ["Ga", 0.8337, 0.0001, 0.0532], ["Ga", 0.6674, 0.1684, 0.0526], ["Ga", 0.8335, 0.5001, 0.0532], ["Ga", 0.0008, 0.8337, 0.0522], ["Ga", 0.0017, 0.3348, 0.0521], ["N", 0.0, 0.5, 0.0654], ["N", 0.1667, 0.8333, 0.0654], ["N", 0.0, 0.0, 0.0654], ["N", 0.1667, 0.3333, 0.0654], ["N", 0.3333, 0.6667, 0.0654], ["N", 0.3333, 0.1667, 0.0654], ["N", 0.5, 0.5, 0.0654], ["N", 0.6667, 0.8333, 0.0654], ["N", 0.5, 0.0, 0.0654], ["N", 0.6667, 0.3333, 0.0654], ["N", 0.8333, 0.6667, 0.0654], ["N", 0.8333, 0.1667, 0.0654], ["Ga", 0.0, 0.5, 0.1049], ["Ga", 0.1667, 0.8333, 0.1049], ["Ga", 0.0, 0.0, 0.1049], ["Ga", 0.1667, 0.3333, 0.1049], ["Ga", 0.3333, 0.6667, 0.1049], ["Ga", 0.3333, 0.1667, 0.1049], ["Ga", 0.5, 0.5, 0.1049], ["Ga", 0.6667, 0.8333, 0.1049], ["Ga", 0.5, 0.0, 0.1049], ["Ga", 0.6667, 0.3333, 0.1049], ["Ga", 0.8333, 0.6667, 0.1049], ["Ga", 0.8333, 0.1667, 0.1049], ["N", 0.1667, 0.6667, 0.1178], ["N", 0.3333, 1.0, 0.1178], ["N", 0.1667, 0.1667, 0.1178], ["N", 0.3333, 0.5, 0.1178], ["N", 0.5, 0.8333, 0.1178], ["N", 0.5, 0.3333, 0.1178], ["N", 0.6667, 0.6667, 0.1178], ["N", 0.8333, 1.0, 0.1178], ["N", 0.6667, 0.1667, 0.1178], ["N", 0.8333, 0.5, 0.1178], ["N", 0.0, 0.8333, 0.1178], ["N", 1.0, 0.3333, 0.1178], ["Ga", 0.1667, 0.6667, 0.1573], ["Ga", 0.3333, 1.0, 0.1573], ["Ga", 0.1667, 0.1667, 0.1573], ["Ga", 0.3333, 0.5, 0.1573], ["Ga", 0.5, 0.8333, 0.1573], ["Ga", 0.5, 0.3333, 0.1573], ["Ga", 0.6667, 0.6667, 0.1573], ["Ga", 0.8333, 1.0, 0.1573], ["Ga", 0.6667, 0.1667, 0.1573], ["Ga", 0.8333, 0.5, 0.1573], ["Ga", 0.0, 0.8333, 0.1573], ["Ga", 1.0, 0.3333, 0.1573], ["N", 0.0, 0.5, 0.1702], ["N", 0.1667, 0.8333, 0.1702], ["N", 0.0, 0.0, 0.1702], ["N", 0.1667, 0.3333, 0.1702], ["N", 0.3333, 0.6667, 0.1702], ["N", 0.3333, 0.1667, 0.1702], ["N", 0.5, 0.5, 0.1702], ["N", 0.6667, 0.8333, 0.1702], ["N", 0.5, 0.0, 0.1702], ["N", 0.6667, 0.3333, 0.1702], ["N", 0.8333, 0.6667, 0.1702], ["N", 0.8333, 0.1667, 0.1702], ["Ga", 0.0, 0.5, 0.2098], ["Ga", 0.1667, 0.8333, 0.2098], ["Ga", 0.0, 0.0, 0.2098], ["Ga", 0.1667, 0.3333, 0.2098], ["Ga", 0.3333, 0.6667, 0.2098], ["Ga", 0.3333, 0.1667, 0.2098], ["Ga", 0.5, 0.5, 0.2098], ["Ga", 0.6667, 0.8333, 0.2098], ["Ga", 0.5, 0.0, 0.2098], ["Ga", 0.6667, 0.3333, 0.2098], ["Ga", 0.8333, 0.6667, 0.2098], ["Ga", 0.8333, 0.1667, 0.2098], ["N", 0.1667, 0.6667, 0.2227], ["N", 0.3333, 1.0, 0.2227], ["N", 0.1667, 0.1667, 0.2227], ["N", 0.3333, 0.5, 0.2227], ["N", 0.5, 0.8333, 0.2227], ["N", 0.5, 0.3333, 0.2227], ["N", 0.6667, 0.6667, 0.2227], ["N", 0.8333, 1.0, 0.2227], ["N", 0.6667, 0.1667, 0.2227], ["N", 0.8333, 0.5, 0.2227], ["N", 0.0, 0.8333, 0.2227], ["N", 1.0, 0.3333, 0.2227], ["H", 0.3333, 1.0, 0.2433], ["H", 0.1667, 0.1667, 0.2433], ["H", 0.3333, 0.5, 0.2433], ["H", 0.5, 0.8333, 0.2433], ["H", 0.6667, 0.6667, 0.2433], ["H", 0.6667, 0.1667, 0.2433], ["H", 0.8333, 0.5, 0.2433], ["H", 0.0, 0.8333, 0.2433], ["H", 1.0, 0.3333, 0.2433], ["O", 0.986, 0.4568, 0.6025], ["O", 0.2213, 0.7871, 0.7166], ["O", 0.0714, 0.5295, 0.7323], ["P", 0.3218, 0.3915, 0.6211], ["O", 0.3352, 0.9773, 0.9325], ["O", 0.3793, 0.5362, 0.9226], ["O", 0.2861, 0.6194, 0.7002], ["P", 0.8325, 0.0163, 0.9552], ["O", 0.1566, 0.8127, 0.6021], ["P", 0.8551, 0.3249, 0.6129], ["O", 0.2866, 0.0805, 0.7733], ["O", 0.1267, 0.8941, 0.9638], ["P", 0.8017, 0.9149, 0.9002], ["Ga", 0.9323, 0.5889, 0.8893], ["O", 0.2162, 0.393, 0.9617], ["O", 0.2188, 0.0655, 0.7024], ["O", 0.2354, 0.4637, 0.8023], ["P", 0.8447, 0.5213, 0.9532], ["O", 0.7674, 0.3079, 0.7002], ["P", 0.8354, 0.7057, 0.7129], ["O", 0.5497, 0.1702, 0.6537], ["O", 0.0746, 0.9054, 0.7493], ["O", 0.4831, 0.2549, 0.7426], ["Ga", 0.359, 0.4271, 0.676], ["O", 0.1403, 0.5029, 0.8458], ["P", 0.1562, 0.6321, 0.7093], ["O", 0.8336, 0.1478, 0.9647], ["O", 0.7033, 0.8797, 0.9641], ["O", 0.4798, 0.9624, 0.6021], ["O", 0.7539, 0.4712, 0.8723], ["O", 0.0728, 0.1773, 0.7843], ["P", 0.8258, 0.4996, 0.8442], ["O", 0.3053, 0.1501, 0.9609], ["Ga", 0.2326, 0.2901, 0.8046], ["O", 0.882, 0.3763, 0.8449], ["O", 0.8307, 0.6442, 0.965], ["O", 0.8512, 0.9629, 0.7747], ["O", 0.5993, 0.8205, 0.6053], ["O", 0.7382, 0.6992, 0.6421], ["O", 0.2569, 0.9906, 0.6398], ["O", 0.9698, 0.8004, 0.6976], ["O", 0.4183, 0.6746, 0.7459], ["O", 0.834, 0.5813, 0.7258], ["O", 0.3039, 0.8066, 0.9688], ["O", 0.1283, 0.0238, 0.6007], ["P", 0.4719, 0.7123, 0.848], ["P", 0.425, 0.6481, 0.7175], ["Ga", 0.0264, 0.1147, 0.8532], ["O", 0.339, 0.6937, 0.6022], ["O", 0.421, 0.7353, 0.8753], ["O", 0.6614, 0.787, 0.9044], ["P", 0.059, 0.9131, 0.8972], ["O", 0.7178, 0.6505, 0.6901], ["Ga", 0.9016, 0.4672, 0.713], ["O", 0.3267, 0.2718, 0.6372], ["O", 0.1972, 0.2292, 0.8381], ["O", 0.8417, 0.9917, 0.8745], ["O", 0.7519, 0.4787, 0.8189], ["O", 0.0866, 0.9976, 0.8723], ["O", 0.4485, 0.1879, 0.5953], ["O", 0.7762, 0.5041, 0.6587], ["P", 0.97, 0.0321, 0.795], ["P", 0.1675, 0.1642, 0.7124], ["O", 0.8366, 0.6376, 0.6026], ["O", 0.9806, 0.5291, 0.9643], ["P", 0.1533, 0.928, 0.7765], ["O", 0.6946, 0.9981, 0.6754], ["O", 0.3773, 0.3292, 0.7816], ["O", 0.0742, 0.7863, 0.8986], ["O", 0.53, 0.0266, 0.9643], ["Ga", 0.7303, 0.3159, 0.6656], ["O", 0.7176, 0.381, 0.963], ["P", 0.0029, 0.3953, 0.8632], ["O", 0.46, 0.8509, 0.9267], ["P", 0.3636, 0.2305, 0.7588], ["O", 0.7133, 0.9954, 0.7271], ["O", 0.9658, 0.6356, 0.851], ["O", 0.3105, 0.4791, 0.6444], ["O", 0.0173, 0.4752, 0.8889], ["O", 0.1922, 0.3334, 0.6031], ["O", 0.4504, 0.8348, 0.6439], ["Ga", 0.4123, 0.1667, 0.6303], ["O", 0.3885, 0.539, 0.8453], ["O", 0.0525, 0.9476, 0.7971], ["O", 0.0044, 0.2625, 0.8678], ["O", 0.9053, 0.8601, 0.9083], ["O", 0.6171, 0.7876, 0.8403], ["P", 0.2678, 0.5418, 0.8282], ["O", 0.3543, 0.7069, 0.8264], ["P", 0.8534, 0.7602, 0.6191], ["P", 0.2271, 0.0124, 0.946], ["O", 0.4561, 0.4741, 0.6041], ["O", 0.8508, 0.5349, 0.9232], ["O", 0.4972, 0.9717, 0.7005], ["O", 0.1533, 0.0259, 0.9202], ["O", 0.8462, 0.1903, 0.6016], ["O", 0.7232, 0.3314, 0.6046], ["O", 0.7895, 0.7822, 0.7316], ["O", 0.2413, 0.2305, 0.7397], ["P", 0.142, 0.9195, 0.6189], ["O", 0.8282, 0.0252, 0.9236], ["O", 0.1897, 0.8259, 0.7856], ["O", 0.9968, 0.8312, 0.6354], ["O", 0.5501, 0.7755, 0.7012], ["O", 0.5373, 0.4701, 0.6615], ["O", 0.4049, 0.6481, 0.9667], ["P", 0.6897, 0.5725, 0.6629], ["O", 0.2058, 0.2765, 0.6911], ["O", 0.9145, 0.0267, 0.823], ["O", 0.4362, 0.5232, 0.7075], ["O", 0.967, 0.0183, 0.9636], ["O", 0.4722, 0.4669, 0.9635], ["O", 0.049, 0.5853, 0.6866], ["Ga", 0.137, 0.8895, 0.716], ["P", 0.3653, 0.5072, 0.9533], ["P", 0.6191, 0.942, 0.7026], ["O", 0.8481, 0.869, 0.602], ["Ga", 0.4725, 0.7139, 0.9089], ["O", 0.0098, 0.0897, 0.7175], ["P", 0.4104, 0.908, 0.9488], ["Ga", 0.8576, 0.9691, 0.7384], ["O", 0.86, 0.3143, 0.6435], ["P", 0.4672, 0.8254, 0.6132], ["Ga", 0.5302, 0.9989, 0.6625]]}, "definitions": "The barrier for holes is the channel's valence edge less the insulator's, and that for electrons is the insulator's conduction edge less the channel's. By our own rule, the glass's valence edge passes over one filled level for every 20 anions, which in oxides usually puts it 0.2 to 0.7 eV under the highest, and with nitrogen can put it further. Its conduction edge passes over up to as many empty levels that are spread over fewer than ten atoms.", "run_times": ["r²SCAN and HSE06 on the channel's crystal (4 atoms): 11 s on 16 vCPUs (Intel Xeon).", "melt, quench and vibrations of the glass with PET-MAD, 6 runs (115 atoms): 1,329 to 2,860 s each on 4 vCPUs (AMD EPYC, Intel Xeon).", "r²SCAN relaxation of the glass in the DFT code, 6 runs (115 atoms): 290 to 589 s each on 16 vCPUs (Intel Xeon).", "levels of the glass in the DFT code, once with HSE06 and twice with dielectric-dependent PBE0, 6 runs (115 atoms): 398 to 894 s each on 16 vCPUs (Intel Xeon).", "melt and quench of the insulator on the channel with PET-MAD, 10 runs (292 atoms): 1,514 to 2,509 s each on 16 vCPUs (AMD EPYC).", "r²SCAN relaxation of the stack in the DFT code, 10 runs (382 atoms): 618 to 1,331 s each on 16 vCPUs (Intel Xeon)."]}